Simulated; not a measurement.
{"material": "amorphous Sc₂O₃ on monolayer MoS₂", "family": "amorphous insulators on monolayer channels", "design": {"channel": "MoS2", "host": "Sc", "guest": null, "share": 0.2, "nitrogen": 0}, "what": "one periodic stack of amorphous Sc₂O₃ and monolayer MoS₂, with two interfaces", "formula": "Mo12Sc46H8O73S24", "method": "A stack is periodic, with one perfect trigonal prismatic sheet of 12 formula units between the two faces of a film of the insulator. The film was melted and quenched alone by the learned potential PET-MAD, with every mass set to 25 u, and four hydrogens on each face, which extra anions balance (two H₂O in an oxide). Restraints kept it within 21 Å, the anions apart, and each hydrogen on an anion near its face. That potential, with D3's dispersion, laid the sheet on the film and set the stack's height. Then r²SCAN+rVV10 relaxed its atoms for up to about eight steps at Γ, and r²SCAN at one other k-point lined up the sheet and the film's middle by the potentials at their atoms. The insulator's edges are medians over 6 cells of the glass alone, which PET-MAD quenched and r²SCAN relaxed. They are from PBE0 with 1/ε∞ of exact exchange, in one snapshot of PET-MAD's zero-point and 300 K vibrations. The sheet is cut from the 2H crystal, as r²SCAN+rVV10 relaxes that. Its edges are the free sheet's in HSE06, each moved as spin–orbit coupling moves r²SCAN's. The code is our DFT code, but for the crystal, the spin–orbit shifts and the glass's ε∞, which are VASP's.", "check_against_measurements": {"summary": "This method failed its check, against 20 barriers for holes by photoemission on MoS₂ and WS₂ of one or more layers. A change of insulator was 1.31 eV off (root mean square), where 0.5 was allowed and predicting no change gives 1.28. The values were 1.0 eV off, and the worst, one each of TiO₂ and ZnO, 2.5 eV. Three changes of channel on silica were 0.95 eV off, against 0.57. Six conduction edges by internal photoemission were from 0.4 eV too low to 1.4 eV too high. These figures are from before hydrogen was tethered to the anions in the melt. The channel's gap, which the barrier for electrons subtracts, is unchecked, as are the density, the permittivity and the bonds.", "properties": {}}, "caveats": ["The barriers rest on the dipoles of the film's faces, which the potential and the assumed amount of hydrogen set, and the standard errors leave that out. The potential feels no long-range field, and nothing keeps a film unpolarised. So a stack's barriers are for the film's middle, between faces whose own can differ by 2 eV. An insulator that is grown on a sheet may meet it quite differently, and its screening of the sheet's gap isn't included.", "A stack has a gap if r²SCAN gives it over 0.3 eV at its one k-point. The others are averaged in, and the mean is unsound if they are the majority.", "By our own rule, a cell is partly crystallised if its cations' strongest Bragg peak is over half a perfect crystal's. Glassy ones have 0.15 to 0.4 of it, and some lie between.", "The hybrid's gaps of these glasses can miss those of real films by about 2 eV either way. Silica's is 9.9 eV against a measured 8.9 (Afanas'ev and Stesmans, 2000).", "The quick quench leaves defects in some films, such as molecules of water, or silicon with under four anions."], "this_stack": {"electron_barrier_ev": 2.723, "hole_barrier_ev": 0.966, "r2scan_gap_at_one_k_point_ev": 1.92}, "mean_of_all_stacks": {"electron_barrier_ev": 2.742, "hole_barrier_ev": 0.947, "percent_with_a_gap": 100.0}, "partly_crystallised": false, "strongest_bragg_peak_of_the_cations": 0.447, "closest_pair_across_without_hydrogen": {"atoms": "S–Sc", "angstrom": 2.8}, "hydrogens_on_no_anion": 0, "oxygens_with_two_or_more_hydrogens": 0, "quench_ps": 14.4, "structure_from_learned_potential": {"lattice_angstrom": [[11.0, 0.0, 0.0], [-5.5, 9.526, 0.0], [0.0, 0.0, 23.396]], "sites_fractional": [["Mo", 0.1532, 0.6881, 0.0735], ["S", 0.8212, 0.3566, 0.0072], ["S", 0.8199, 0.3555, 0.1397], ["Mo", 0.321, 0.0248, 0.0732], ["S", 0.9867, 0.6903, 0.008], ["S", 0.9877, 0.689, 0.1409], ["Mo", 0.1543, 0.189, 0.0735], ["S", 0.8224, 0.8569, 0.0079], ["S", 0.8206, 0.8566, 0.1412], ["Mo", 0.3229, 0.5224, 0.0725], ["S", 0.9873, 0.1878, 0.0072], ["S", 0.9887, 0.1902, 0.1403], ["Mo", 0.4887, 0.8548, 0.0731], ["S", 0.1547, 0.522, 0.0065], ["S", 0.1577, 0.5228, 0.1381], ["Mo", 0.4886, 0.3564, 0.0736], ["S", 0.1537, 0.0221, 0.0073], ["S", 0.1561, 0.0247, 0.1405], ["Mo", 0.6547, 0.6902, 0.0738], ["S", 0.3216, 0.355, 0.0067], ["S", 0.3218, 0.3558, 0.1394], ["Mo", 0.822, 0.0228, 0.0743], ["S", 0.4894, 0.6893, 0.0064], ["S", 0.4871, 0.6881, 0.1397], ["Mo", 0.6536, 0.1889, 0.0733], ["S", 0.321, 0.8562, 0.0072], ["S", 0.3211, 0.8576, 0.1385], ["Mo", 0.821, 0.5237, 0.0741], ["S", 0.488, 0.1894, 0.0067], ["S", 0.4875, 0.1889, 0.1401], ["Mo", 0.9881, 0.8566, 0.0749], ["S", 0.6556, 0.524, 0.0073], ["S", 0.6548, 0.5244, 0.1404], ["Mo", 0.9884, 0.3551, 0.0733], ["S", 0.6561, 0.0228, 0.0071], ["S", 0.6536, 0.0237, 0.1399], ["Sc", 0.2939, 0.6748, 0.4275], ["Sc", 0.4515, 0.9145, 0.2428], ["Sc", 0.4879, 0.2485, 0.3131], ["O", 0.3826, 0.1452, 0.505], ["O", 0.3256, 0.8654, 0.4623], ["O", 0.2425, 0.5192, 0.5668], ["O", 0.1479, 0.1816, 0.5942], ["O", 0.5157, 0.6673, 0.7339], ["O", 0.0163, 0.8236, 0.6972], ["Sc", 0.3398, 0.2085, 0.5767], ["O", 0.9392, 0.0319, 0.7057], ["O", 0.2093, 0.0374, 0.7499], ["O", 0.0065, 0.8787, 0.3733], ["O", 0.0674, 0.6323, 0.733], ["O", 0.003, 0.3457, 0.364], ["Sc", 0.8174, 0.1996, 0.5182], ["Sc", 0.1379, 0.8638, 0.4339], ["O", 0.8038, 0.8173, 0.5578], ["O", 0.0904, 0.008, 0.4753], ["O", 0.2966, 0.5091, 0.3793], ["O", 0.4157, 0.4061, 0.6069], ["O", 0.8448, 0.0838, 0.5846], ["O", 0.6906, 0.2135, 0.6586], ["O", 0.7932, 0.1992, 0.2796], ["O", 0.0381, 0.7935, 0.8125], ["Sc", 0.1119, 0.0319, 0.6678], ["Sc", 0.955, 0.0143, 0.415], ["Sc", 0.3264, 0.6508, 0.7516], ["O", 0.0212, 0.3235, 0.6742], ["O", 0.8997, 0.5938, 0.3227], ["O", 0.2797, 0.1981, 0.2839], ["O", 0.8549, 0.8483, 0.2883], ["O", 0.2693, 0.7544, 0.8046], ["Sc", 0.4204, 0.9719, 0.3773], ["Sc", 0.1482, 0.3078, 0.3148], ["O", 0.282, 0.0353, 0.3847], ["Sc", 0.2031, 0.3728, 0.6315], ["O", 0.5755, 0.1121, 0.4248], ["Sc", 0.5028, 0.0182, 0.6628], ["Sc", 0.715, 0.8291, 0.7202], ["Sc", 0.487, 0.028, 0.5075], ["Sc", 0.7206, 0.3378, 0.735], ["O", 0.5858, 0.854, 0.263], ["Sc", 0.1185, 0.3496, 0.4385], ["Sc", 0.7911, 0.9838, 0.2854], ["O", 0.4769, 0.0584, 0.2984], ["Sc", 0.9844, 0.0216, 0.5461], ["O", 0.2542, 0.5596, 0.6753], ["O", 0.1517, 0.7104, 0.3772], ["Sc", 0.0592, 0.5681, 0.8168], ["O", 0.7381, 0.6877, 0.6737], ["O", 0.112, 0.5242, 0.4635], ["Sc", 0.2851, 0.1831, 0.4381], ["Sc", 0.0805, 0.9847, 0.2965], ["O", 0.9169, 0.3776, 0.5742], ["O", 0.6091, 0.3687, 0.2545], ["O", 0.6454, 0.2321, 0.5346], ["O", 0.2434, 0.286, 0.7069], ["O", 0.1639, 0.4697, 0.7915], ["Sc", 0.532, 0.5446, 0.674], ["Sc", 0.0771, 0.2776, 0.7589], ["Sc", 0.4709, 0.5067, 0.4173], ["O", 0.4663, 0.6731, 0.4695], ["O", 0.8343, 0.3397, 0.4497], ["Sc", 0.6566, 0.8866, 0.5789], ["O", 0.7669, 0.5443, 0.4198], ["Sc", 0.9055, 0.7374, 0.6181], ["O", 0.8377, 0.4832, 0.7925], ["Sc", 0.8038, 0.707, 0.3534], ["O", 0.6545, 0.9756, 0.4997], ["Sc", 0.3271, 0.7095, 0.614], ["O", 0.1189, 0.6718, 0.6045], ["O", 0.5667, 0.4001, 0.7168], ["Sc", 0.8722, 0.6567, 0.7472], ["O", 0.4673, 0.325, 0.3941], ["Sc", 0.7428, 0.3738, 0.5985], ["O", 0.3098, 0.7376, 0.2732], ["O", 0.3606, 0.1174, 0.6479], ["Sc", 0.952, 0.5369, 0.4052], ["O", 0.06, 0.9238, 0.595], ["O", 0.141, 0.8716, 0.258], ["Sc", 0.0058, 0.9664, 0.7866], ["Sc", 0.8371, 0.1401, 0.667], ["O", 0.0046, 0.1313, 0.2772], ["Sc", 0.6265, 0.8483, 0.4289], ["O", 0.6552, 0.9492, 0.6704], ["Sc", 0.4395, 0.6702, 0.3093], ["O", 0.3114, 0.474, 0.2682], ["O", 0.0048, 0.5004, 0.2493], ["O", 0.0367, 0.1388, 0.8174], ["O", 0.7788, 0.0136, 0.3728], ["Sc", 0.0361, 0.5177, 0.6651], ["Sc", 0.3824, 0.2201, 0.7233], ["Sc", 0.4263, 0.536, 0.5378], ["O", 0.5913, 0.6505, 0.3566], ["O", 0.6973, 0.3188, 0.3529], ["Sc", 0.1102, 0.6972, 0.2901], ["O", 0.8427, 0.2231, 0.7573], ["O", 0.3521, 0.8347, 0.6941], ["O", 0.1351, 0.1956, 0.3859], ["O", 0.4678, 0.9225, 0.5853], ["Sc", 0.2008, 0.8404, 0.7463], ["O", 0.9947, 0.6861, 0.4741], ["O", 0.2964, 0.362, 0.4771], ["O", 0.5185, 0.1355, 0.7511], ["O", 0.8326, 0.571, 0.5623], ["Sc", 0.6386, 0.3341, 0.4424], ["Sc", 0.7924, 0.2103, 0.3754], ["Sc", 0.7831, 0.6594, 0.4927], ["O", 0.0582, 0.6269, 0.896], ["O", 0.8114, 0.797, 0.7826], ["O", 0.4623, 0.8109, 0.375], ["Sc", 0.0282, 0.5665, 0.5338], ["O", 0.7885, 0.8124, 0.4375], ["O", 0.837, 0.4934, 0.6742], ["O", 0.5108, 0.6878, 0.6022], ["Sc", 0.7924, 0.4055, 0.2776], ["O", 0.5787, 0.506, 0.4943], ["O", 0.9607, 0.1642, 0.4763], ["H", 0.3262, 0.4614, 0.2286], ["H", 0.0518, 0.4796, 0.2194], ["H", 0.8883, 0.2322, 0.2665], ["H", 0.2899, 0.2181, 0.2433], ["H", 0.0415, 0.7633, 0.8517], ["H", 0.4962, 0.0804, 0.7854], ["H", 0.8083, 0.1669, 0.7914], ["H", 0.1505, 0.6851, 0.9116]]}, "structure_after_r2scan": {"lattice_angstrom": [[11.0, 0.0, 0.0], [-5.5, 9.526, 0.0], [0.0, 0.0, 23.396]], "sites_fractional": [["Mo", 0.1455, 0.7084, 0.0725], ["S", 0.8128, 0.3768, 0.0058], ["S", 0.8132, 0.3755, 0.1393], ["Mo", 0.3134, 0.044, 0.0724], ["S", 0.9793, 0.7102, 0.0065], ["S", 0.9801, 0.7083, 0.1405], ["Mo", 0.1457, 0.2086, 0.0722], ["S", 0.8147, 0.8769, 0.0068], ["S", 0.813, 0.8762, 0.1407], ["Mo", 0.3145, 0.5425, 0.0711], ["S", 0.9786, 0.208, 0.0056], ["S", 0.9809, 0.2109, 0.1394], ["Mo", 0.4798, 0.8752, 0.0721], ["S", 0.1467, 0.5424, 0.0052], ["S", 0.1496, 0.5423, 0.1372], ["Mo", 0.4812, 0.376, 0.0723], ["S", 0.145, 0.0412, 0.006], ["S", 0.1476, 0.0444, 0.1399], ["Mo", 0.6473, 0.7099, 0.0729], ["S", 0.3136, 0.3744, 0.005], ["S", 0.3138, 0.3755, 0.1379], ["Mo", 0.8135, 0.0429, 0.0735], ["S", 0.4819, 0.7102, 0.0051], ["S", 0.4785, 0.7072, 0.1388], ["Mo", 0.6457, 0.2097, 0.0727], ["S", 0.3125, 0.8757, 0.0057], ["S", 0.313, 0.877, 0.1387], ["Mo", 0.8136, 0.5434, 0.0731], ["S", 0.4803, 0.2095, 0.0054], ["S", 0.4794, 0.2096, 0.1396], ["Mo", 0.9802, 0.8759, 0.0741], ["S", 0.648, 0.5438, 0.006], ["S", 0.6464, 0.5429, 0.1398], ["Mo", 0.9799, 0.3757, 0.072], ["S", 0.6473, 0.0429, 0.0062], ["S", 0.6446, 0.0429, 0.1397], ["Sc", 0.2956, 0.6682, 0.4268], ["Sc", 0.4565, 0.9165, 0.2419], ["Sc", 0.4956, 0.2478, 0.3133], ["O", 0.3843, 0.1381, 0.5039], ["O", 0.329, 0.8609, 0.4609], ["O", 0.2449, 0.5099, 0.5667], ["O", 0.1502, 0.1718, 0.595], ["O", 0.5169, 0.6601, 0.7343], ["O", 0.0172, 0.8148, 0.6985], ["Sc", 0.342, 0.1995, 0.5768], ["O", 0.9413, 0.0257, 0.7071], ["O", 0.2114, 0.0281, 0.7503], ["O", 0.0083, 0.8728, 0.3751], ["O", 0.0711, 0.6235, 0.7335], ["O", 0.0037, 0.3437, 0.3652], ["Sc", 0.8184, 0.193, 0.5195], ["Sc", 0.1393, 0.8575, 0.4347], ["O", 0.8052, 0.8099, 0.5577], ["O", 0.0927, 0.0027, 0.476], ["O", 0.2963, 0.4997, 0.3795], ["O", 0.4175, 0.3971, 0.6067], ["O", 0.846, 0.0759, 0.5851], ["O", 0.693, 0.2064, 0.6589], ["O", 0.7976, 0.1972, 0.2795], ["O", 0.0386, 0.7836, 0.8127], ["Sc", 0.1133, 0.0246, 0.669], ["Sc", 0.9552, 0.0088, 0.4167], ["Sc", 0.3265, 0.6423, 0.752], ["O", 0.0227, 0.3144, 0.6737], ["O", 0.9039, 0.5923, 0.3219], ["O", 0.2881, 0.2037, 0.2864], ["O", 0.8633, 0.8518, 0.29], ["O", 0.2678, 0.7432, 0.8066], ["Sc", 0.4214, 0.9666, 0.3768], ["Sc", 0.1519, 0.3113, 0.3169], ["O", 0.2806, 0.0286, 0.383], ["Sc", 0.2043, 0.3635, 0.6313], ["O", 0.578, 0.1078, 0.4241], ["Sc", 0.504, 0.0103, 0.6631], ["Sc", 0.7156, 0.8218, 0.7211], ["Sc", 0.4888, 0.0209, 0.5074], ["Sc", 0.7203, 0.3298, 0.7351], ["O", 0.5915, 0.8555, 0.2617], ["Sc", 0.1208, 0.3438, 0.4403], ["Sc", 0.7982, 0.9848, 0.2857], ["O", 0.4828, 0.0571, 0.2987], ["Sc", 0.9862, 0.0136, 0.5473], ["O", 0.2576, 0.5497, 0.6753], ["O", 0.1545, 0.705, 0.3771], ["Sc", 0.0587, 0.5582, 0.8167], ["O", 0.739, 0.6807, 0.6741], ["O", 0.1146, 0.5188, 0.4638], ["Sc", 0.2871, 0.1773, 0.4375], ["Sc", 0.0916, 0.9906, 0.3008], ["O", 0.9171, 0.3696, 0.5748], ["O", 0.6171, 0.3663, 0.2533], ["O", 0.6451, 0.2244, 0.5357], ["O", 0.2417, 0.2726, 0.7066], ["O", 0.1632, 0.46, 0.7911], ["Sc", 0.5327, 0.539, 0.6736], ["Sc", 0.0771, 0.2666, 0.7588], ["Sc", 0.4738, 0.5025, 0.4162], ["O", 0.4685, 0.6655, 0.4686], ["O", 0.835, 0.3353, 0.451], ["Sc", 0.6583, 0.8788, 0.5791], ["O", 0.7698, 0.5409, 0.4189], ["Sc", 0.9071, 0.7273, 0.6194], ["O", 0.8393, 0.4751, 0.7924], ["Sc", 0.8084, 0.7043, 0.3534], ["O", 0.656, 0.9697, 0.4997], ["Sc", 0.3287, 0.7007, 0.6145], ["O", 0.1197, 0.6614, 0.6049], ["O", 0.5682, 0.3923, 0.7162], ["Sc", 0.872, 0.6484, 0.7475], ["O", 0.4705, 0.3197, 0.3941], ["Sc", 0.7433, 0.3668, 0.5993], ["O", 0.3145, 0.7399, 0.2718], ["O", 0.3648, 0.1104, 0.648], ["Sc", 0.9536, 0.5301, 0.4046], ["O", 0.06, 0.9141, 0.5963], ["O", 0.1476, 0.8765, 0.2595], ["Sc", 0.0078, 0.9573, 0.7877], ["Sc", 0.8382, 0.1316, 0.6676], ["O", 0.0115, 0.1345, 0.2771], ["Sc", 0.6285, 0.8442, 0.4284], ["O", 0.6562, 0.9409, 0.6703], ["Sc", 0.4465, 0.6717, 0.3073], ["O", 0.3093, 0.4755, 0.267], ["O", 0.0122, 0.5003, 0.2493], ["O", 0.0379, 0.1298, 0.8182], ["O", 0.7816, 0.0104, 0.3731], ["Sc", 0.0375, 0.5082, 0.6657], ["Sc", 0.384, 0.2115, 0.7236], ["Sc", 0.4282, 0.5269, 0.5373], ["O", 0.593, 0.6465, 0.3551], ["O", 0.7027, 0.3185, 0.3529], ["Sc", 0.1142, 0.699, 0.2904], ["O", 0.8445, 0.2155, 0.7573], ["O", 0.354, 0.8252, 0.6952], ["O", 0.1342, 0.1882, 0.386], ["O", 0.4693, 0.9139, 0.5854], ["Sc", 0.2023, 0.8315, 0.7477], ["O", 0.9958, 0.6798, 0.4741], ["O", 0.2991, 0.356, 0.4769], ["O", 0.5204, 0.1283, 0.7513], ["O", 0.8343, 0.5628, 0.5621], ["Sc", 0.6399, 0.3321, 0.444], ["Sc", 0.791, 0.2051, 0.3768], ["Sc", 0.787, 0.6547, 0.4929], ["O", 0.0551, 0.6239, 0.8968], ["O", 0.8123, 0.7888, 0.783], ["O", 0.4633, 0.8047, 0.374], ["Sc", 0.0271, 0.5577, 0.5339], ["O", 0.7881, 0.806, 0.4373], ["O", 0.8391, 0.4882, 0.6745], ["O", 0.5125, 0.679, 0.6022], ["Sc", 0.7996, 0.4029, 0.2779], ["O", 0.5818, 0.4964, 0.4934], ["O", 0.9622, 0.1588, 0.4771], ["H", 0.3278, 0.4582, 0.2284], ["H", 0.0695, 0.4781, 0.2253], ["H", 0.8946, 0.2302, 0.2687], ["H", 0.2947, 0.2257, 0.2461], ["H", 0.0378, 0.7502, 0.8519], ["H", 0.5, 0.072, 0.7853], ["H", 0.8101, 0.1596, 0.7915], ["H", 0.1506, 0.687, 0.9084]]}, "definitions": "The barrier for holes is the channel's valence edge less the insulator's, and that for electrons is the insulator's conduction edge less the channel's. By our own rule, the glass's valence edge passes over one filled level for every 20 anions, which in oxides usually puts it 0.2 to 0.7 eV under the highest, and with nitrogen can put it further. Its conduction edge passes over up to as many empty levels that are spread over fewer than ten atoms.", "run_times": ["r²SCAN and HSE06 on the channel in our DFT code, 2 runs (3 to 12 atoms): 8 to 30 s each on 16 vCPUs (AMD EPYC, Intel Xeon).", "melt, quench and vibrations of the glass with PET-MAD, 6 runs (105 atoms): 959 to 2,937 s each on 4 vCPUs (AMD EPYC, Intel Xeon).", "r²SCAN relaxation of the glass in our DFT code, 6 runs (105 atoms): 75 to 466 s each on 16 vCPUs (AMD EPYC, Intel Xeon).", "levels of the glass in our DFT code, once with HSE06 and twice with dielectric-dependent PBE0, 6 runs (105 atoms): 253 to 497 s each on 16 vCPUs (AMD EPYC).", "melt and quench of the film with PET-MAD, 16 runs (127 atoms): 1,315 to 2,535 s each on 4 vCPUs (AMD EPYC, Intel Xeon).", "relaxation of the sheet on the film with PET-MAD and D3, 16 runs (163 atoms): 254 to 570 s each on 4 vCPUs (AMD EPYC, Intel Xeon).", "r²SCAN+rVV10 relaxation of the stack in our DFT code, 16 runs (163 atoms): 51 to 267 s each on 16 vCPUs (AMD EPYC, Intel Xeon)."]}